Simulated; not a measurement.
{"formula": "TlAsTe2", "space_group": "R3m", "property": "refractive index and optical absorption", "method": {"name": "r²SCAN+rVV10 by independent particles, moved to HSE06's gap, without excitons, local fields, phonons or spin–orbit coupling", "program": "dft", "known_error": "In our test on PbTe, whose gap spin–orbit coupling nearly closes, this method falsely made it a solar cell of 28% efficiency."}, "notes": ["If p, d or f levels of Tl and Te form a band edge, spin–orbit coupling mixes them, which can shrink the spread between polarisations.", "The onsets share the error of HSE06's gap. In our tests on 56 compounds of Tl, Pb or Bi, HSE06 without spin–orbit coupling missed the measured gap by 0.5 eV on average, and was usually too wide.", "The remaining notes are on the crystal's structure and ground state.", "With spin–orbit coupling a gap in r²SCAN+rVV10 is usually too narrow, so it needn't be nearer the real one than the gap without."], "caution": "Some of these results are doubtful; see the notes after them.", "structure": {"cell": {"a": 4.17, "c": 24.237}, "sites": [["Tl", "3a", 0, 0, 0], ["As", "3a", 0, 0, 0.1698], ["Te", "3a", 0, 0, 0.5715], ["Te", "3a", 0, 0, 0.7708]], "relaxed_in": "r²SCAN+rVV10", "starting_structure": "a calculated one from the Alexandria database"}, "values": {"refractive_index_at_long_wavelengths": 5.25, "electronic_permittivity": 27.6, "refractive_index_at_589_nm": 6.35, "refractive_index_at_589_nm_by_polarisation": {"across c": 6.76, "along c": 5.66}, "birefringence_at_long_wavelengths": 0.476, "birefringence_at_589_nm": 1.105, "abbe_number": null, "onset_of_direct_absorption_at_1_per_μm_eV": 1.07, "onset_above_band_gap_eV": 0.57, "onset_of_direct_absorption_at_10_per_μm_eV": 1.48, "direct_absorption_at_589_nm_per_μm": 98, "efficiency_of_an_ideal_solar_cell_0.5_μm_thick_by_direct_absorption_percent": 10.2}, "ground_state": {"method": "r²SCAN+rVV10", "program": "dft", "energy_above_hull_meV_per_atom": 23, "magnetic_order": "none"}, "notes_on_the_results": {"notes": ["Spin–orbit coupling takes much of HSE06's gap, so this spectrum, which lacks it, may be far from the real one.", "Every transition is moved up by 0.15 eV, which makes the least direct gap 0.84 eV, as in HSE06. The band gap in HSE06 is 0.51 eV, and without phonons nothing is absorbed between the two.", "The transition across r²SCAN+rVV10's least direct gap, at Γ, is allowed: its Kane energy 2|p|²/m is 1.52 eV, as a mean over polarisations (0.00 across c and 4.6 along c).", "Some polarisation reaches 1 per μm at 1.04 eV, and at 1.17 eV all of them do, a spread of 0.14 eV. By axis, it is first reached at 1.17 eV across c and 1.04 eV along c.", "Up to 8 eV, the mean ε₂, smoothed by 0.1 eV, has peaks of 61 at 2.3 eV and 3.7 at 5.4 eV.", "Light of 589 nm lies above the direct gap, so the index there is the real part of a complex one, which we haven't tested and which can change fast with the wavelength. The mean index doesn't rise from 656 nm to 486, where it is 7.64 and 4.18, so it has no Abbe number.", "Sunlight (AM1.5G) offers 66.6 mA/cm² above the band gap of 0.51 eV, of which a film 500 nm thick on a mirror, with no reflection at its front, absorbs 46.4 by direct transitions. With only the radiative loss of a perfect absorber with that gap, a film's efficiency would be 10.2%. With so indirect a gap a real film also absorbs with a phonon's help, as silicon does, and could be far more efficient.", "Spin–orbit coupling, which is left out, narrows the least direct gap by 0.23 eV, and may move the onsets by as much. A solar cell's efficiency could be far from this one.", "Spin–orbit coupling may invert these bands, which would make this spectrum's edge false.", "The remaining notes are on the crystal's structure and ground state.", "Another structure of this formula, one built by analogy with a form of TlSbTe₂, in space group R-3m, lies 6 meV per atom below the crystal.", "In r²SCAN+rVV10, a gap as narrow as this crystal's is often half the real one, or less."]}, "run_times": {"this_property": ["HSE06 single point with band energies (4 atoms, 196 k-points, bands at 6 k-points): 29 s on 16 vCPUs (AMD EPYC).", "r²SCAN+rVV10 single point with independent-particle optics (4 atoms, 338 k-points, 169-point k-mesh for the optics, 52 bands, k·p interpolation between the k-points): 43 s on 4 vCPUs (Intel Xeon).", "r²SCAN+rVV10 single point with independent-particle optics (4 atoms, 338 k-points, 1 k-point for the optics, 8 empty bands): 39 s on 4 vCPUs (Intel Xeon).", "Together these used 13 vCPU-minutes."]}}